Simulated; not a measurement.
{"formula": "Pt3Sn2Sb", "space_group": "Cmcm", "property": "optical response and colour of a metal", "method": {"name": "r²SCAN", "program": "dft", "known_error": "In our tests on 21 metals, its reflectance near 633 nm missed the measured one by 4 percentage points in the median, but by 19 to 28 in copper, TiN and AuAl₂, and in an earlier test by 38 in VN."}, "notes": ["The spectrum is that of independent particles, without local fields or spin–orbit coupling. The free electrons' damping isn't calculated, but taken as 0.1 eV. The transitions between bands are smeared by 0.1 eV, and their lifetimes, which would smooth peaks and dips, are left out.", "A reflectance is a flat surface's at normal incidence, and the colour is that of its mirror reflection in daylight. They and ε are means over polarisations. The film is free-standing and has that mean ε, and the sunlight is AM1.5G. The sphere is far smaller than the wavelength, and a value for a range is a mean over photon energy.", "The lowest plasmon is taken as the first energy at which ε₁ rises through zero with an ε₂ under 2, or under 5 if that zero is sharp. The strongest peak of energy loss can lie far higher. Over 8 eV ε₁ often grazes zero, so the plasmon can be many eV wide, and another zero could have counted. Its energy hasn't been tested against measurement."], "structure": {"cell": {"a": 12.417, "b": 7.212, "c": 5.478}, "sites": [["Pt", "4a", 0, 0, 0], ["Pt", "8e", 0.3343, 0, 0], ["Sn", "8g", 0.1686, 0.166, 0.25], ["Sb", "4c", 0, 0.672, 0.25]], "relaxed_in": "r²SCAN", "starting_structure": "a calculated one from the Alexandria database"}, "values": {"unscreened_plasma_energy_of_free_electrons_eV": 5.68, "least_unscreened_plasma_energy_over_polarisations_eV": 5.23, "polarisation_of_plasmon_and_onset": "along b", "lowest_plasmon_eV": 15.67, "interband_onset_eV": null, "reflectance_percent": {"450 nm": 59, "550 nm": 59, "633 nm": 58, "650 nm": 59}, "permittivity_at_633_nm": {"ε1": -7.6, "ε2": 16}, "interband_ε2": {"0.5 eV": 78, "0.75 eV": 35, "1 eV": 25, "1.25 eV": 24, "1.5 eV": 21, "2 eV": 15, "3 eV": 8.0, "5 eV": 9.0}, "plasmonic_quality_−ε1/ε2_at_633_nm": 0.49, "colour_CIELAB": {"L*": 81, "a*": -1, "b*": 0, "C*": 1}, "sunlight_absorbed_by_an_opaque_piece_percent": 33, "daylight_through_a_10_nm_film_percent": 28, "width_of_hyperbolic_range_eV": 0.0, "absorption_of_a_small_sphere_in_water_um2_per_um3": {"400 to 700 nm": 19, "700 to 1350 nm": 5.9}, "mean_interband_ε2_from_800_to_2500_nm": 32}, "ground_state": {"method": "r²SCAN", "program": "dft", "energy_above_hull_meV_per_atom": 1, "magnetic_order": "none"}, "notes_on_the_results": {"notes": ["The free electrons' plasma energy is 5.68 eV (5.8 along a, 6.0 along b and 5.2 along c). The plasmon is given for light polarised along b, where the crystal conducts best. With the transitions between bands, the lowest plasmon lies at 15.67 eV, where that polarisation's ε₁ rises through zero and ε₂, with the free electrons' part, is 1.1.", "For light polarised along b, the ε₂ of the transitions between bands is already over 1 at 0.3 eV, the lowest energy that is looked at, so no onset is given. A clear window, in which it stays under 1 just above the plasmon, is looked for only where the plasmon lies under 5 eV.", "At 633 nm, by axis, ε is −13 + 20i along a, −14 + 17i along b and 4.2 + 9.9i along c. Depending on the polarisation, it reflects 68% along a, 71% along b and 36% along c, a contrast of 34 points by the unrounded values.", "The absorption of a small sphere of it in water has no strong, clear peak between 0.5 and 5 eV, but rises to 55 μm² per μm³ by 5 eV. The sphere's plasmon needs ε₁ near −3.5 and a small ε₂.", "From 3.06 eV to 5.07 eV, ε₁ is negative for one polarisation and positive for another, and that is the widest of several such stretches. But to count as hyperbolic it has to be larger in size than ε₂ in both, and no such range is 0.05 eV wide. Within that stretch it comes nearest at 4.24 eV, where ε is −2.0 + 7.7i along a, −2.4 + 7.8i along b and 4.1 + 13i along c."]}, "run_times": {"this_property": ["r²SCAN single point with independent-particle optics (12 atoms, 252 k-points, 63-point k-mesh for the optics, 200 bands, k·p interpolation between the k-points): 4.1 min on 4 vCPUs (AMD EPYC)."]}}